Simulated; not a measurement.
{"film": "amorphous In–Ga–Zn oxide (In:Ga:Zn = 2:1:2)", "defect": "one H in an oxygen vacancy", "series": "Single H atoms in oxygen vacancies in amorphous In–Ga–Zn oxide (In:Ga:Zn = 2:1:2), from site to site", "method": "Plane-wave PAW DFT in our DFT code, at the one k-point (¼, ¼, ¼) and at the film's own fixed lattice. r²SCAN found the structures, with the middle of a smooth cutoff at 330 eV in the searches and then at 540 eV. HSE06, DD-PBE0 and HISS are single points at those structures, at 510 eV. DD-PBE0 has 1/ε∞ = 0.265 of exact exchange, by the film's calculated ε∞, and HISS is a double range-separated hybrid. An even number of electrons was relaxed without spin, and then tested for a lower magnetic state in r²SCAN, but in the hybrids only at saddles with a narrow gap. \"HSE06, relaxed\" is no single point, but has each structure converged again in HSE06. At each charge DFT relaxed starting structures about the site, and for a full shell that stayed there a learned potential proposed more. The lowest form at the site was taken, which needn't be the lowest in the cell. Where hops were searched, it then settled, step by step, into any lower minimum that it reaches with its electrons kept, either over less than 0.2 eV or, if that minimum is no hop away, by a way no higher than its lowest hop. Values are for the settled form unless they say otherwise. Only forms with the H on metal were searched, and a hydroxyl beside trapped electrons may lie lower. Further electrons count as the defect's if a metal within 4.2 Å of the H has a good share of them, so their trap may be a new bond beside it. Some starts at −1 moved metals or an O by 1 to 3 Å to make room for one, and how fast such a form arises is unknown. The learned potential followed up only the first round of those starts, and only where that gave a new or lower form. A formation energy has the Fermi level at the conduction edge, counts O from ½O₂ and H from ½H₂ at rest, and has Kumagai and Oba's correction for a charge's images. A level (q/q′) is the Fermi level at which those charges tie. Levels are counted from the same method's conduction edge in the perfect cell, with its atoms at rest, so a negative one is in the gap and a positive one in the band. That edge is at Γ, from a 2×2×2 mesh. Electrons that spread over more than a quarter of the atoms are the band's, and give no value. Atoms' shares and charges, lengths and harmonic wavenumbers are r²SCAN's. A free energy adds the ideal gas and three modes for each atom that comes or goes, and no other change in the film's vibrations or edges. To see whether the glass itself had relaxed, each full shell's form was undone, with any missing O put back in the best of up to 25 holes. A form one hop away wasn't, and may include such a gain. It's the end of one of the lowest few hops, and others may end lower. In, Ga and Zn count as bonded to O within 2.65, 2.35 and 2.5 Å, and to H within 2.45, 2.2 and 2.25. A bond to O is broken or made if it passes that by 0.15 Å on both sides. Coordinates are in Å from the O, the vacant site, the H or the middle of two H.", "film's_making": "The film is modelled by 7 cubic, periodic and stoichiometric cells of 161 atoms, with no surface and no hydrogen of their own. A learned potential cooled each from a melt, at 10 K/ps from 1,900 to 700 K, at no pressure. 1 more of this film's cells was dropped for beginning to crystallise. r²SCAN relaxed the cells to zero pressure, though a cube keeps a shear stress of about 1 GPa, and aged them: it put a vacancy (neutral, and +2) or a proton at each O, or a hydride beside each metal atom, relaxed, undid that and relaxed again, and kept any form that was over 0.04 eV lower with no O–O or metal–metal bond. A wider search can still find lower ones. A sputtered or ALD film isn't made so, and its structure may differ.", "known_errors": "At 34 sites r²SCAN's search was repeated with twice the effort and another seed. Of their 60 forms, 49 kept their energy within 0.05 eV. Seven came out lower, by up to 0.4 eV (about 30% of r²SCAN's gap), and four higher, by up to 0.75. Forms in five compositions were relaxed again in cells eight times as large, in r²SCAN at the lower cutoff and with no new search. Some bare vacancies then gave their electrons to the band, and fell by 0.4 to 1.5 eV (30% of r²SCAN's gap or more), so the small cell can hold forms that a film wouldn't. They were all three neutral ones whose filled level lay within 0.3 eV of the conduction edge, three of 13 from there to 0.7, and seven of nine at +1 within 0.6, but none of 13 deeper forms. With electrons kept at the defect, 39 levels moved by 0.05 eV (root mean square; 4% of that gap), and 81 formation energies by 0.06, but 20 others, in which more than five atoms move over 0.5 Å, by 0.18 (15%). At the same structures, 16 r²SCAN levels differed in VASP by 0.04 eV, and 40 formation energies by 0.07 (root mean squares; 3 and 5% of the gap). From each method's conduction edge, 29 levels lay on average 0.57 eV higher in r²SCAN than in the RPA with G₀W₀'s edge, and 0.40 higher in HSE06 (19 and 14% of G₀W₀'s gap). DD-PBE0's and HISS's differed from the RPA's by 2 and 5% of it (root mean squares), though their gaps are 17% wider. Those tests were made before starts that rearrange the film were added at −1. With about twice the starts, that form's energy then stayed within 0.05 eV at 11 of 16 sites, fell at two, by up to 0.7 eV (about half of r²SCAN's gap), and rose at three, by up to 0.5. In cells eight times as large, 20 forms with two electrons trapped beside one H were relaxed again too. Five of the nine whose filled level lay over r²SCAN's conduction edge or within 0.3 eV of it gave them to the band, but none of 11 deeper ones. With their electrons kept, their levels moved by 0.05 eV (root mean square; 3% of r²SCAN's gap). ", "lab_check": "We found no measured thermodynamic level or formation energy of this defect in an amorphous film, so those and their trends with composition are unchecked. In crystalline ZnO, r²SCAN makes H on an O site a shallow donor, as is observed. Five of hydrogen's harmonic wavenumbers in crystalline ZnO and In₂O₃ were 5.3% from measured ones in r²SCAN (root mean square, with the stretches' anharmonicity taken out), which just misses our bar of 5%. This defect's two were 8% low and 5% high. HSE06's gap of amorphous InGaZnO₄ is 21% under measured ones, and DD-PBE0's and HISS's are 8 to 9% over.", "cell": {"atoms": "In28 Ga14 Zn28 O91", "side_Å": 12.76, "film's_density_g/cm³": 6.03}, "site": "cell 5, site 114 (Ga2Zn), an O that was chosen at random, apart from its cell's others", "that_O_in_the_perfect_film": {"its_metals_(and_how_many_O_each_has)": "Ga at 1.82 Å (4 O), Ga at 1.87 Å (4 O), Zn at 2.01 Å (5 O)", "Bader_charge_e": -1.3, "electron's_potential_energy_over_the_mean_at_O_eV": -0.33, "atoms_within_3.5_Å_xyz": "O 0.00 0.00 0.00; Ga -0.32 1.26 1.26; Ga 1.66 0.14 -0.87; Zn -1.49 -1.11 -0.77; O 1.56 -1.65 -1.50; O 0.85 0.75 2.61; Zn 0.92 -2.76 0.09; O -1.07 -0.30 -2.73; O 2.93 0.90 0.27; O 2.09 -1.78 1.39; O -0.34 3.00 0.64; O -2.63 1.50 -0.85; O -1.98 1.32 2.14; O -2.65 -1.72 0.88; In 0.62 -1.41 2.93; O -0.87 -3.13 -0.66; O 2.04 0.83 -2.52"}, "cell's_gap_eV": {"r²SCAN": 1.16, "HSE06": 2.26, "DD-PBE0": 3.1, "HISS": 3.17, "HSE06, relaxed": 2.3}, "calculated_static_permittivity_in_the_correction": 13.2, "charges": [{"charge": "+1", "starting_structures": "28", "hydrogen_is": "H on metal", "hydrogen": [{"nearest_O_Å": 2.783, "its_metals": "Ga at 1.61 Å (3 O), Zn at 1.86 Å (4 O)", "Bader_charge_e": -0.43}], "from_the_chosen_site_Å": 0.5, "film's_change": {"furthest_move": "Ga by 1.90 Å", "move_over_0.5_Å": "1 Ga, 3 O and 1 Zn", "bonds_broken": "2 In–O, 1 Ga–O and 1 Zn–O", "bonds_made": "1 In–O, 4 Ga–O and 1 Zn–O"}, "atoms_within_3.5_Å_xyz": "H 0.00 0.00 0.00; Ga -0.03 1.26 0.99; Zn -1.22 -0.92 -1.05; O 1.11 0.88 2.40; Zn 1.27 -2.47 -0.25; O -2.34 -1.48 0.61; O 0.48 2.80 0.09; O 2.28 -1.41 1.01; O -0.62 -0.04 -2.87; O -1.64 1.59 1.86; O -2.24 1.73 -1.08; O -0.54 -2.85 -0.93; In 0.90 -1.24 2.71; O 1.62 -1.78 -2.15; Ga 1.92 2.33 -1.18; Zn -2.66 -0.17 1.92; O 3.10 1.55 0.23", "H's_wavenumbers_cm⁻¹": [1739, 810, 623], "formation_energy_eV": {"r²SCAN": 2.73, "HSE06": 2.89, "DD-PBE0": 3.28, "HISS": 3.64, "HSE06, relaxed": 2.91}, "of_which_the_images'_correction_in_r²SCAN_eV": 0.14, "to_add_for_a_free_energy_eV": {"for its O, against 0.2 bar of O₂": {"100 °C": -0.39}, "for its H, against 0.05 bar of H₂": {"100 °C": 0.31}, "note": "Those two gases can't be in equilibrium together. In H₂, water sets a far lower potential for O, which wasn't calculated."}}, {"charge": "0", "starting_structures": "4, of which 4 gave electrons to the conduction band", "no_form": "r²SCAN found none here, and the hybrids weren't tried."}, {"charge": "−1", "starting_structures": "67, of which 41 gave electrons to the conduction band, 1 trapped their charge elsewhere in the film and 2 went to another place or bonding", "hydrogen_is": "H on metal", "hydrogen": [{"nearest_O_Å": 2.237, "its_metals": "Ga at 1.56 Å (4 O), Ga at 1.86 Å (4 O)", "Bader_charge_e": -0.44}], "trapped_electrons": {"of_the_highest_filled_level": "In with 4 O has 17% (and gains 0.58 e), In with 4 O has 16% (and gains 0.46 e)", "closest_of_those_metals": "In–In at 2.84 Å, against 3.22 in the perfect film"}, "from_the_chosen_site_Å": 1.1, "film's_change": {"furthest_move": "O by 3.28 Å", "move_over_0.5_Å": "4 O and 1 Ga", "bonds_broken": "2 In–O and 1 Ga–O", "bonds_made": "2 In–O, 5 Ga–O and 1 Zn–O"}, "atoms_within_3.5_Å_xyz": "H 0.00 0.00 0.00; Ga 1.10 0.93 -0.61; Ga -0.95 0.27 1.58; O -1.11 -1.51 1.21; O -1.00 2.08 1.01; O 2.49 0.32 0.67; O -0.44 1.74 -1.95; O 1.79 0.08 -2.09; O 0.31 -0.08 2.93; Zn -2.18 -2.06 -0.30; O -1.53 -1.25 -2.27; O 1.71 2.69 0.02; O -3.16 0.60 -0.43; In 0.55 -1.42 -2.89; Ga 2.65 -1.25 1.52; O 1.50 -2.66 1.57; Zn -1.09 3.17 -0.76; In -2.30 0.78 -2.44", "H's_wavenumbers_cm⁻¹": [1976, 892, 715], "trapped_electrons'_Kohn–Sham_level_eV": {"r²SCAN": -0.02, "HSE06": -0.51, "DD-PBE0": -1.24, "HISS": -0.91, "HSE06, relaxed": -0.69}, "formation_energy_eV": {"r²SCAN": 4.62, "HSE06": 4.37, "DD-PBE0": 4.06, "HISS": 4.59, "HSE06, relaxed": 4.33}, "of_which_the_images'_correction_in_r²SCAN_eV": 0.04, "to_add_for_a_free_energy_eV": {"for its O, against 0.2 bar of O₂": {"100 °C": -0.39}, "for its H, against 0.05 bar of H₂": {"100 °C": 0.34}, "note": "Those two gases can't be in equilibrium together. In H₂, water sets a far lower potential for O, which wasn't calculated."}}], "level_(+1/−1)_from_the_conduction_edge_eV": {"r²SCAN": 0.95, "HSE06": 0.74, "DD-PBE0": 0.39, "HISS": 0.47, "HSE06, relaxed": 0.71}, "stable_charge_at_the_conduction_edge,_before_any_hop": {"r²SCAN": "+1", "HSE06": "+1", "DD-PBE0": "+1", "HISS": "+1", "HSE06, relaxed": "+1"}, "those_methods_agree_on_it": true, "formation_energy_of_this_site's_vacancy_with_no_H,_before_any_settling_elsewhere,_by_charge_eV": {"+2": {"r²SCAN": 4.38, "HSE06": 4.71, "DD-PBE0": 5.47, "HISS": 5.94, "HSE06, relaxed": 4.73}, "0": {"r²SCAN": 3.68, "HSE06": 3.64, "DD-PBE0": 3.7, "HISS": 4.25, "HSE06, relaxed": 3.64}}, "energy_of_filling_it_from_H₂,_for_each_H,_with_electrons_at_the_conduction_edge_eV": {"from charge 0 to +1": {"r²SCAN": -0.95, "HSE06": -0.75, "DD-PBE0": -0.42, "HISS": -0.61, "HSE06, relaxed": -0.72}, "from charge +2 to +1": {"r²SCAN": -1.66, "HSE06": -1.82, "DD-PBE0": -2.19, "HISS": -2.29, "HSE06, relaxed": -1.81}}, "notes": ["At charge +1, the film doesn't go back once the defect is undone, but in r²SCAN stays 0.19 eV over where it began.", "At charge −1, in r²SCAN, the highest filled level lies over the conduction edge or within 0.3 eV of it, so in a larger cell the band may take its electrons.", "At charge −1, the film doesn't go back once the defect is undone, but in r²SCAN stays 0.24 eV over where it began."], "note_on_the_runs": "A run of rough relaxations has up to four, with the time of all and the steps of the longest.", "run_times": ["rough r²SCAN relaxations of a search, in our DFT code, 28 runs (161 atoms): 73 to 689 s each on 8 vCPUs (AMD EPYC).", "relaxations with a learned potential, and not DFT, 2 runs (161 atoms): 5 s each on one shared H100.", "rough r²SCAN relaxations of a search, in our DFT code, 25 runs (161 atoms): 82 to 1,993 s each on 4 vCPUs (AMD EPYC, Intel Xeon).", "r²SCAN relaxation and single point, in our DFT code, 5 runs (161 atoms): 217 to 334 s each on 8 vCPUs (AMD EPYC).", "single points in HSE06, DD-PBE0, HISS, with the search for lower states, in our DFT code, 2 runs (161 atoms): 37 to 45 s each on one H200.", "HSE06 relaxation and single point, in our DFT code, 2 runs (161 atoms): 19 to 20 s each on one H200.", "r²SCAN force constants by finite differences, in our DFT code, 3 runs (161 atoms): 138 to 240 s each on 8 vCPUs (AMD EPYC).", "single points in HSE06, DD-PBE0, HISS, with the search for lower states, in our DFT code (161 atoms): 47 s on one H100.", "HSE06 relaxation and single point, in our DFT code (161 atoms): 24 s on one H100.", "the molecule O₂ in each method, in our DFT code (2 atoms): 48 s on one H200.", "the molecule H₂ in each method, in our DFT code (2 atoms): 104 s on one H200.", "single points in r²SCAN, HSE06, DD-PBE0, HISS, with the search for lower states, in our DFT code (161 atoms): 113 s on one H200.", "single points in HSE06, with the search for lower states, in our DFT code (161 atoms): 37 s on one H200."]}